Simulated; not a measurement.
{"formula": "BaCaSn2O6", "space_group": "Pmn2_1", "property": "large polarons", "method": {"name": "r²SCAN, by Fröhlich's model and Feynman's solution of it, from the band masses, the Born charges and the vibrations at Γ", "program": "dft", "known_error": "In our tests on six simple semiconductors and halides, the electrons' coupling lay within 20% of the value that follows from measurements in five (listed by Devreese, arXiv:cond-mat/0004497) and was half of it in CuCl (whose measured phonon we took from memory), and holes, edges of d or f bands and compounds of Pb, Bi or Po weren't tested."}, "notes": ["Spin–orbit coupling is left out. Where an edge is made of the levels of Sn, other than s levels, it can change that carrier's mass severalfold, and the other values change with the mass.", "Masses are in electron masses, at the polar phonons' energy from each band edge, and α is the Fröhlich coupling. The model leaves out short-range forces, which can trap a carrier whatever its α.", "Here k is in the reciprocal vectors of the cell that is given.", "The remaining notes are on the crystal's structure and ground state.", "The gap of an oxide of Zn, Cd, In or tetravalent Sn in r²SCAN is often half the real one."], "structure": {"cell": {"a": 8.077, "b": 5.786, "c": 5.717}, "sites": [["Ba", "2a", 0, 0.2429, 0], ["Ca", "2a", 0, 0.702, 0.4816], ["Sn", "4b", 0.2489, 0.7552, 0.998], ["O", "2a", 0, 0.2803, 0.5459], ["O", "2a", 0, 0.7591, 0.9039], ["O", "4b", 0.2039, 0.9614, 0.2895], ["O", "4b", 0.2177, 0.4923, 0.2402]], "relaxed_in": "r²SCAN", "starting_structure": "a calculated one from the Open Quantum Materials Database"}, "values": {"electron_frohlich_coupling": 1.58, "electron_polaron_binding_meV": 99, "electron_polaron_mass_m_e": 0.45, "hole_frohlich_coupling": null, "hole_polaron_binding_meV": null, "hole_polaron_mass_m_e": null, "mean_longitudinal_polar_phonon_meV": 62}, "ground_state": {"method": "r²SCAN", "program": "dft", "energy_above_hull_meV_per_atom": 46, "magnetic_order": "none"}, "notes_on_the_results": {"notes": ["ε∞ is 4.18 and ε₀ is 16.6, and 1/ε∞ − 1/ε₀, as a mean over directions, is 0.179. The longitudinal polar modes that screen most lie between 48 and 88 meV.", "Electrons, at Γ: the conductivity mass is 0.34, and α uses ⟨√m⟩² = 0.34. Summed over the polar modes, α is 1.58, and with a mean phonon of 62 meV the length √(ħ/2mω) is 13.5 Å. The polaron is bound by 99.3 meV, and its mass is 0.45.", "Holes, at a point near k = (0, 0.48, 0.46): the conductivity mass is 3.2, and α uses ⟨√m⟩² = 3.4, over 2 bands. Summed over the polar modes, α is 4.99, and with a mean phonon of 62 meV the length √(ħ/2mω) is 4.3 Å. The polaron is bound by 331 meV, and its mass is 14. The bands' mixing, which is left out, would make the polaron heavier. By direction and band, the masses run from about 1.6 to 5.3 or more, so one mass stands for them only roughly. So heavy a carrier, with so short a length, may really be a small polaron, which this model doesn't describe. None of these numbers for the holes counts as a value, since in r²SCAN another valley at Γ, or a flat stretch of the band, lies within 0.05 eV of their edge, and the model leaves that out."]}, "run_times": {"this_property": ["r²SCAN DFPT Γ-point phonons, permittivity and Born charges with their ground state (20 atoms, 72 k-points, further k-points of its own for the field's response): 2.1 min on 16 vCPUs (Intel Xeon).", "r²SCAN single point with band energies, 2 runs (20 atoms, 36 k-points): 17 s (bands at 204 k-points) and 19 s (bands at 56 k-points) on 16 vCPUs.", "r²SCAN single point with band energies, 3 runs (20 atoms, 36 k-points): from 22 s (bands at 1 k-point) to 30 s (bands at 4 k-points) on 4 vCPUs (Intel Xeon), summing to 75 s.", "Together these used 48 vCPU-minutes."]}}